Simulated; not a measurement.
{"material": "amorphous Ba₀.₅Si₀.₅O₁.₂₉N₀.₁₄ on GaN", "family": "amorphous insulators on GaN and silicon carbide", "design": {"channel": "GaN", "host": "Ba", "guest": "Si", "share": 0.5, "nitrogen": 0.1}, "what": "one cell of amorphous Ba₀.₅Si₀.₅O₁.₂₉N₀.₁₄", "formula": "Ba21N6O54Si21", "method": "Quenched from the melt with the learned potential PET-MAD, which also gave the vibrations, and relaxed with its cell in r²SCAN (our DFT code). The gap with vibrations is from one snapshot, so its difference from the gap at rest is noisy. A gap is at Γ. It passes over one filled level for every 20 anions, and up to as many empty ones that are spread over fewer than ten atoms. The optical permittivity is from r²SCAN in VASP.", "check_against_measurements": {"summary": "Barriers for holes were compared with 18 photoemission values from three groups, mostly of simple oxides on GaN. A change of insulator within one group's values was 0.63 eV off, against 1.03 eV for predicting no change, but among the metal oxides alone it was hardly better than predicting no change. Barriers for electrons failed the same check (1.6 eV off, no better than no change), and oxynitrides, the interface's own dipole and the other properties are unchecked.", "properties": {"barrier for holes": {"bar": "missed, with an error in a change of 0.63 eV, where 0.5 was allowed and predicting no change gives 1.03", "least_change_taken_as_resolved": "0.65 eV"}}, "failed": {"barrier for electrons": "an error in a change of 1.63 eV, against a bar of 0.50 and 1.60 for predicting no change"}}, "known_limit": "Against 12 measured cases on GaN and SiC, ten of this method's conduction edges were within about 0.8 eV, as often high as low. MgO's was about 3 eV too low, and that of an oxide of Al and Ti 1.5 eV too high. So a change in the barrier for electrons between insulators was no better than predicting none.", "caveats": ["By our own rule, a cell is partly crystallised if its cations' strongest Bragg peak is over half a perfect crystal's. Glassy ones have 0.15 to 0.4 of it, and some lie between.", "The hybrid's gaps of these glasses can miss those of real films by about 2 eV either way. Silica's is 9.9 eV against a measured 8.9 (Afanas'ev and Stesmans, 2000), and MgO's barriers on GaN are 2.3 eV for holes and 0.1 for electrons, against a measured 1.2 and 2.8 (Supardan and colleagues, 2019)."], "quench_ps": 13.8, "partly_crystallised": false, "density_g_cm3": 4.019, "optical_permittivity_zz": 2.754, "gap_ev": {"r2scan": 3.727, "hse06": 4.552, "dielectric_dependent_pbe0": 6.213, "dielectric_dependent_pbe0_with_vibrations": 6.421}, "cations": {"Ba": {"anions_around": 6.238, "median_bond_angstrom": 2.755}, "Si": {"anions_around": 4.0, "median_bond_angstrom": 1.642}}, "largest_force_left_ev_angstrom": 0.042, "structure_from_learned_potential": {"lattice_angstrom": [[12.139, 0.0, 0.0], [0.0, 12.139, 0.0], [0.0, 0.0, 12.139]], "sites_fractional": [["Ba", 0.4804, 0.9175, 0.3429], ["Ba", 0.0834, 0.169, 0.8761], ["O", 0.4795, 0.1465, 0.7799], ["Si", 0.6647, 0.0917, 0.0365], ["Si", 0.1111, 0.9478, 0.6351], ["O", 0.1663, 0.0328, 0.7185], ["O", 0.494, 0.4921, 0.9728], ["Si", 0.1235, 0.8933, 0.9619], ["O", 0.5848, 0.8206, 0.5156], ["O", 0.6983, 0.1412, 0.7067], ["Ba", 0.2158, 0.9955, 0.1941], ["N", 0.8149, 0.9573, 0.7725], ["O", 0.9994, 0.9151, 0.9019], ["Si", 0.1879, 0.9101, 0.4528], ["Si", 0.2316, 0.4007, 0.6984], ["Ba", 0.6605, 0.8112, 0.8652], ["Si", 0.4642, 0.8072, 0.0758], ["Si", 0.1598, 0.5243, 0.4927], ["O", 0.8626, 0.5018, 0.0719], ["O", 0.9852, 0.3348, 0.1476], ["Ba", 0.6358, 0.6785, 0.3669], ["O", 0.3734, 0.853, 0.1603], ["O", 0.5154, 0.882, 0.7182], ["O", 0.2013, 0.856, 0.5821], ["O", 0.3939, 0.7181, 0.3795], ["Si", 0.5365, 0.7812, 0.6336], ["O", 0.7113, 0.4247, 0.5522], ["N", 0.2703, 0.5324, 0.9513], ["Ba", 0.6769, 0.4, 0.0427], ["O", 0.4233, 0.6892, 0.0246], ["Si", 0.9258, 0.8763, 0.7946], ["Si", 0.7193, 0.3886, 0.4241], ["N", 0.0674, 0.2286, 0.5043], ["Ba", 0.7316, 0.9718, 0.5433], ["Si", 0.4814, 0.182, 0.1677], ["O", 0.0073, 0.8745, 0.6846], ["O", 0.6721, 0.473, 0.3324], ["O", 0.0992, 0.8344, 0.0805], ["N", 0.0797, 0.9925, 0.5033], ["Si", 0.1804, 0.4291, 0.9471], ["Ba", 0.4064, 0.306, 0.9413], ["O", 0.5479, 0.1336, 0.276], ["O", 0.3426, 0.4666, 0.7168], ["O", 0.7076, 0.9143, 0.2856], ["Ba", 0.2582, 0.6671, 0.7581], ["Si", 0.7894, 0.0872, 0.7991], ["O", 0.6759, 0.0976, 0.894], ["O", 0.8496, 0.3655, 0.4001], ["O", 0.0492, 0.1051, 0.3104], ["Si", 0.7033, 0.8668, 0.162], ["Ba", 0.9308, 0.869, 0.321], ["O", 0.8901, 0.1002, 0.4614], ["Ba", 0.5516, 0.4865, 0.6839], ["Si", 0.9868, 0.4532, 0.0873], ["O", 0.1787, 0.0141, 0.9812], ["O", 0.1462, 0.8374, 0.3506], ["Ba", 0.8764, 0.2793, 0.6021], ["O", 0.5099, 0.3089, 0.1456], ["O", 0.4142, 0.7221, 0.6092], ["Ba", 0.1759, 0.2948, 0.2304], ["O", 0.4945, 0.8816, 0.9721], ["O", 0.7384, 0.1874, 0.0833], ["O", 0.6644, 0.263, 0.4053], ["O", 0.0535, 0.5934, 0.455], ["O", 0.179, 0.3678, 0.8189], ["O", 0.5848, 0.7955, 0.1479], ["O", 0.6179, 0.6913, 0.6922], ["Ba", 0.4382, 0.4304, 0.3241], ["Si", 0.6032, 0.1845, 0.7968], ["Ba", 0.8533, 0.2016, 0.2604], ["Si", 0.1564, 0.3285, 0.5231], ["O", 0.2057, 0.3191, 0.019], ["O", 0.3668, 0.5283, 0.1562], ["O", 0.5655, 0.0777, 0.4817], ["O", 0.5335, 0.1118, 0.0592], ["N", 0.1265, 0.4502, 0.6143], ["O", 0.884, 0.7507, 0.8103], ["O", 0.8359, 0.7251, 0.4325], ["O", 0.0547, 0.5457, 0.1599], ["O", 0.8065, 0.7871, 0.1382], ["Ba", 0.9066, 0.5474, 0.312], ["Ba", 0.3612, 0.9676, 0.8478], ["Ba", 0.9498, 0.6941, 0.009], ["Si", 0.3879, 0.652, 0.4934], ["O", 0.4797, 0.5559, 0.4912], ["O", 0.8839, 0.1752, 0.8147], ["O", 0.7025, 0.9665, 0.0666], ["O", 0.2946, 0.9823, 0.4209], ["N", 0.201, 0.4112, 0.4171], ["O", 0.6155, 0.3085, 0.836], ["Ba", 0.3662, 0.1126, 0.5801], ["Ba", 0.2291, 0.6827, 0.2171], ["O", 0.1974, 0.8203, 0.8798], ["O", 0.0473, 0.4571, 0.9634], ["Ba", 0.9053, 0.6567, 0.6028], ["Si", 0.5542, 0.1839, 0.4038], ["Si", 0.0255, 0.1105, 0.4446], ["Si", 0.3882, 0.5561, 0.0269], ["O", 0.3521, 0.1588, 0.1739], ["O", 0.261, 0.6109, 0.5187], ["O", 0.4447, 0.2497, 0.4346], ["O", 0.2497, 0.2873, 0.6225]]}, "structure_after_r2scan": {"lattice_angstrom": [[11.97, -0.437, 0.185], [-0.437, 12.609, -0.088], [0.185, -0.088, 12.123]], "sites_fractional": [["Ba", 0.4871, 0.9045, 0.3472], ["Ba", 0.085, 0.1543, 0.878], ["O", 0.4756, 0.1439, 0.7813], ["Si", 0.6565, 0.0931, 0.0388], ["Si", 0.1143, 0.9678, 0.634], ["O", 0.1835, 0.0436, 0.7174], ["O", 0.4962, 0.4863, 0.018], ["Si", 0.1155, 0.8984, 0.9632], ["O", 0.6137, 0.8059, 0.5297], ["O", 0.7009, 0.1498, 0.7127], ["Ba", 0.2237, 0.9969, 0.1914], ["N", 0.81, 0.974, 0.7844], ["O", 0.0005, 0.9365, 0.9001], ["Si", 0.1848, 0.9195, 0.4504], ["Si", 0.228, 0.4071, 0.6923], ["Ba", 0.6616, 0.8131, 0.8722], ["Si", 0.4405, 0.7853, 0.0787], ["Si", 0.1741, 0.5153, 0.4862], ["O", 0.8618, 0.5071, 0.0621], ["O", 0.9781, 0.364, 0.1631], ["Ba", 0.6561, 0.6795, 0.3756], ["O", 0.3637, 0.8483, 0.1643], ["O", 0.5351, 0.8917, 0.7145], ["O", 0.1905, 0.8707, 0.5804], ["O", 0.4051, 0.711, 0.3785], ["Si", 0.5373, 0.783, 0.6418], ["O", 0.6961, 0.3801, 0.5658], ["N", 0.2813, 0.4994, 0.9579], ["Ba", 0.6854, 0.3869, 0.0389], ["O", 0.3884, 0.6609, 0.0739], ["Si", 0.9187, 0.8971, 0.7974], ["Si", 0.7195, 0.3726, 0.435], ["N", 0.09, 0.2315, 0.4708], ["Ba", 0.7235, 0.988, 0.5608], ["Si", 0.4759, 0.1815, 0.1691], ["O", 0.9988, 0.9085, 0.6835], ["O", 0.6816, 0.471, 0.3631], ["O", 0.0719, 0.8564, 0.0851], ["N", 0.0926, 0.0105, 0.503], ["Si", 0.1746, 0.41, 0.9409], ["Ba", 0.4021, 0.2987, 0.9595], ["O", 0.5267, 0.1196, 0.2728], ["O", 0.3341, 0.4861, 0.7137], ["O", 0.7057, 0.8967, 0.2671], ["Ba", 0.322, 0.6671, 0.8279], ["Si", 0.7882, 0.0998, 0.8054], ["O", 0.6708, 0.1094, 0.8986], ["O", 0.8528, 0.3596, 0.4117], ["O", 0.039, 0.0855, 0.3031], ["Si", 0.6895, 0.8637, 0.1399], ["Ba", 0.9323, 0.8747, 0.2681], ["O", 0.8965, 0.1091, 0.4745], ["Ba", 0.5501, 0.4822, 0.6771], ["Si", 0.9859, 0.4675, 0.0845], ["O", 0.1954, 0.0077, 0.9756], ["O", 0.1284, 0.8344, 0.3654], ["Ba", 0.8999, 0.2919, 0.6051], ["O", 0.5243, 0.3021, 0.1599], ["O", 0.4086, 0.7457, 0.6021], ["Ba", 0.1784, 0.3106, 0.2271], ["O", 0.4509, 0.8227, 0.9524], ["O", 0.7402, 0.178, 0.0939], ["O", 0.6643, 0.2566, 0.3812], ["O", 0.0762, 0.5726, 0.4272], ["O", 0.1699, 0.3637, 0.8091], ["O", 0.5693, 0.7899, 0.1296], ["O", 0.5737, 0.6878, 0.7204], ["Ba", 0.4546, 0.4289, 0.334], ["Si", 0.6012, 0.188, 0.8009], ["Ba", 0.8593, 0.205, 0.2671], ["Si", 0.1769, 0.3288, 0.511], ["O", 0.1861, 0.2992, 0.0057], ["O", 0.3287, 0.484, 0.1773], ["O", 0.561, 0.0791, 0.4764], ["O", 0.5237, 0.1148, 0.0571], ["N", 0.1258, 0.4378, 0.6007], ["O", 0.8761, 0.774, 0.8082], ["O", 0.8671, 0.7224, 0.397], ["O", 0.0527, 0.5691, 0.1447], ["O", 0.7896, 0.7993, 0.0883], ["Ba", 0.9056, 0.5354, 0.3115], ["Ba", 0.3641, 0.9615, 0.8381], ["Ba", 0.9489, 0.6948, 0.9897], ["Si", 0.3914, 0.6583, 0.4992], ["O", 0.4824, 0.5699, 0.5038], ["O", 0.8875, 0.1878, 0.8196], ["O", 0.6744, 0.9683, 0.0587], ["O", 0.3006, 0.9782, 0.4079], ["N", 0.2342, 0.4155, 0.4146], ["O", 0.6104, 0.3077, 0.8441], ["Ba", 0.3593, 0.1211, 0.5769], ["Ba", 0.225, 0.6698, 0.2471], ["O", 0.1724, 0.8083, 0.8889], ["O", 0.0475, 0.4493, 0.9622], ["Ba", 0.0018, 0.7239, 0.5465], ["Si", 0.5498, 0.1778, 0.3957], ["Si", 0.0302, 0.111, 0.4374], ["Si", 0.3758, 0.5278, 0.0582], ["O", 0.3423, 0.1736, 0.1618], ["O", 0.2601, 0.6159, 0.5226], ["O", 0.4467, 0.2462, 0.4308], ["O", 0.2607, 0.2989, 0.6172]]}, "run_times": ["r²SCAN and HSE06 on the channel's crystal in our DFT code (4 atoms): 11 s on 16 vCPUs (Intel Xeon).", "melt, quench and vibrations of the glass with PET-MAD, 6 runs (102 atoms): 1,307 to 1,697 s each on 4 vCPUs (AMD EPYC).", "r²SCAN relaxation of the glass in our DFT code, 6 runs (102 atoms): 195 to 742 s each on 16 vCPUs (Intel Xeon).", "levels of the glass in our DFT code, once with HSE06 and twice with dielectric-dependent PBE0, 6 runs (102 atoms): 338 to 494 s each on 16 vCPUs (Intel Xeon).", "melt and quench of the insulator on the channel with PET-MAD, 10 runs (288 atoms): 1,045 to 1,647 s each on 16 vCPUs (AMD EPYC).", "r²SCAN relaxation of the stack in our DFT code, 10 runs (378 atoms): 562 to 1,182 s each on 16 vCPUs (AMD EPYC, Intel Xeon)."]}